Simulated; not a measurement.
{"material": "amorphous Hf₀.₇In₀.₃O₁.₈₅ on 4H-SiC", "family": "amorphous insulators on GaN and silicon carbide", "design": {"channel": "4H-SiC", "host": "Hf", "guest": "In", "share": 0.3, "nitrogen": 0}, "what": "one periodic stack of partly crystallised Hf₀.₇In₀.₃O₁.₈₅ and 4H-SiC(0001), with two interfaces", "formula": "Hf24In10C120H24O75Si120", "method": "Quenched from the melt with the learned potential PET-MAD, and partly relaxed in r²SCAN with the channel's inner planes held. The barriers use this stack's line-up, HSE06 edges for the channel, and dielectric-dependent PBE0 edges for the vibrating glass. The channel is two mirrored halves, whose backs are capped with hydrogen and face each other across a gap.", "check_against_measurements": {"summary": "Barriers for holes were compared with 18 photoemission values from three groups, mostly of simple oxides on GaN. A change of insulator within one group's values was 0.63 eV off, against 1.03 eV for predicting no change, but among the metal oxides alone it was hardly better than predicting no change. Barriers for electrons failed the same check (1.6 eV off, no better than no change), and oxynitrides, the interface's own dipole and the other properties are unchecked.", "properties": {"barrier for holes": {"bar": "missed, with an error in a change of 0.63 eV, where 0.5 was allowed and predicting no change gives 1.03", "least_change_taken_as_resolved": "0.65 eV"}}, "failed": {"barrier for electrons": "an error in a change of 1.63 eV, against a bar of 0.50 and 1.60 for predicting no change"}}, "known_limit": "Against 12 measured cases on GaN and SiC, ten of this method's conduction edges were within about 0.8 eV, as often high as low. MgO's was about 3 eV too low, and that of an oxide of Al and Ti 1.5 eV too high. So a change in the barrier for electrons between insulators was no better than predicting none.", "caveats": ["By our own rule, a cell is partly crystallised if its cations' strongest Bragg peak is over half a perfect crystal's. Glassy ones have 0.15 to 0.4 of it, and some lie between.", "The hybrid's gaps of these glasses can miss those of real films by about 2 eV either way. Silica's is 9.9 eV against a measured 8.9 (Afanas'ev and Stesmans, 2000), and MgO's barriers on GaN are 2.3 eV for holes and 0.1 for electrons, against a measured 1.2 and 2.8 (Supardan and colleagues, 2019)."], "against_photoemission": "This very pair wasn't compared. In the check's HfO₂ on 4H-SiC, the insulator's conduction edge over the channel's valence edge is 0.23 eV above one group's measured value, and the barrier for holes is 0.57 eV above one group's measured value. This design may miss by another amount.", "quench_ps": 13.8, "partly_crystallised": true, "strongest_bragg_peak_of_the_cations": 0.599, "barriers_ev": {"electrons": -0.673, "holes": 2.413}, "r2scan_gap_at_one_k_point_ev": 1.329, "largest_force_left_ev_angstrom": 1.151, "structure_from_learned_potential": {"lattice_angstrom": [[9.228, 5.328, 0.0], [-9.228, 5.328, 0.0], [0.0, 0.0, 43.891]], "sites_fractional": [["Si", 0.0002, 0.5071, 0.6231], ["Si", 0.1665, 0.8367, 0.6236], ["Si", 0.9992, 0.9993, 0.6247], ["Si", 0.1639, 0.3344, 0.6245], ["Si", 0.3309, 0.666, 0.6251], ["Si", 0.3317, 0.1679, 0.6261], ["Si", 0.4952, 0.5006, 0.6253], ["Si", 0.6662, 0.8374, 0.6259], ["Si", 0.4996, 0.0004, 0.6266], ["Si", 0.6666, 0.3364, 0.6242], ["Si", 0.828, 0.6656, 0.6249], ["Si", 0.8329, 0.1705, 0.624], ["C", 0.1676, 0.6703, 0.6095], ["C", 0.335, 0.0031, 0.6109], ["C", 0.1662, 0.1683, 0.6105], ["C", 0.3305, 0.5, 0.61], ["C", 0.4982, 0.8343, 0.611], ["C", 0.4985, 0.3346, 0.6108], ["C", 0.663, 0.6686, 0.611], ["C", 0.8331, 0.0029, 0.6103], ["C", 0.6642, 0.1673, 0.6105], ["C", 0.8315, 0.5015, 0.6091], ["C", 0.9971, 0.8319, 0.6099], ["C", 0.999, 0.3372, 0.61], ["Si", 0.167, 0.6674, 0.5669], ["Si", 0.3341, 0.0008, 0.5676], ["Si", 0.1669, 0.167, 0.5675], ["Si", 0.333, 0.4999, 0.5673], ["Si", 0.4996, 0.8336, 0.5678], ["Si", 0.4995, 0.3334, 0.5676], ["Si", 0.6659, 0.6671, 0.5677], ["Si", 0.8332, 0.0003, 0.5674], ["Si", 0.6657, 0.1663, 0.5674], ["Si", 0.8329, 0.5003, 0.5668], ["Si", 0.9992, 0.8328, 0.5672], ["Si", 0.9998, 0.3338, 0.567], ["C", 0.1667, 0.5, 0.5528], ["C", 0.3333, 0.8333, 0.5528], ["C", 0.1667, 1.0, 0.5528], ["C", 0.3333, 0.3333, 0.5528], ["C", 0.5, 0.6667, 0.5528], ["C", 0.5, 0.1667, 0.5528], ["C", 0.6667, 0.5, 0.5528], ["C", 0.8333, 0.8333, 0.5528], ["C", 0.6667, 1.0, 0.5528], ["C", 0.8333, 0.3333, 0.5528], ["C", 0.0, 0.6667, 0.5528], ["C", 0.0, 0.1667, 0.5528], ["Si", 0.1667, 0.5, 0.5096], ["Si", 0.3333, 0.8333, 0.5096], ["Si", 0.1667, 1.0, 0.5096], ["Si", 0.3333, 0.3333, 0.5096], ["Si", 0.5, 0.6667, 0.5096], ["Si", 0.5, 0.1667, 0.5096], ["Si", 0.6667, 0.5, 0.5096], ["Si", 0.8333, 0.8333, 0.5096], ["Si", 0.6667, 1.0, 0.5096], ["Si", 0.8333, 0.3333, 0.5096], ["Si", 0.0, 0.6667, 0.5096], ["Si", 0.0, 0.1667, 0.5096], ["C", 0.1667, 0.6667, 0.4953], ["C", 0.3333, 0.0, 0.4953], ["C", 0.1667, 0.1667, 0.4953], ["C", 0.3333, 0.5, 0.4953], ["C", 0.5, 0.8333, 0.4953], ["C", 0.5, 0.3333, 0.4953], ["C", 0.6667, 0.6667, 0.4953], ["C", 0.8333, 0.0, 0.4953], ["C", 0.6667, 0.1667, 0.4953], ["C", 0.8333, 0.5, 0.4953], ["C", 0.0, 0.8333, 0.4953], ["C", 0.0, 0.3333, 0.4953], ["Si", 0.1667, 0.6667, 0.4523], ["Si", 0.3333, 0.0, 0.4523], ["Si", 0.1667, 0.1667, 0.4523], ["Si", 0.3333, 0.5, 0.4523], ["Si", 0.5, 0.8333, 0.4523], ["Si", 0.5, 0.3333, 0.4523], ["Si", 0.6667, 0.6667, 0.4523], ["Si", 0.8333, 0.0, 0.4523], ["Si", 0.6667, 0.1667, 0.4523], ["Si", 0.8333, 0.5, 0.4523], ["Si", 0.0, 0.8333, 0.4523], ["Si", 0.0, 0.3333, 0.4523], ["C", 1.0, 0.5, 0.4381], ["C", 0.1667, 0.8333, 0.4381], ["C", 0.0, 0.0, 0.4381], ["C", 0.1667, 0.3333, 0.4381], ["C", 0.3333, 0.6667, 0.4381], ["C", 0.3333, 0.1667, 0.4381], ["C", 0.5, 0.5, 0.4381], ["C", 0.6667, 0.8333, 0.4381], ["C", 0.5, 1.0, 0.4381], ["C", 0.6667, 0.3333, 0.4381], ["C", 0.8333, 0.6667, 0.4381], ["C", 0.8333, 0.1667, 0.4381], ["Si", 1.0, 0.5, 0.3949], ["Si", 0.1667, 0.8333, 0.3949], ["Si", 0.0, 0.0, 0.3949], ["Si", 0.1667, 0.3333, 0.3949], ["Si", 0.3333, 0.6667, 0.3949], ["Si", 0.3333, 0.1667, 0.3949], ["Si", 0.5, 0.5, 0.3949], ["Si", 0.6667, 0.8333, 0.3949], ["Si", 0.5, 1.0, 0.3949], ["Si", 0.6667, 0.3333, 0.3949], ["Si", 0.8333, 0.6667, 0.3949], ["Si", 0.8333, 0.1667, 0.3949], ["C", 0.1667, 0.6667, 0.3805], ["C", 0.3333, 0.0, 0.3805], ["C", 0.1667, 0.1667, 0.3805], ["C", 0.3333, 0.5, 0.3805], ["C", 0.5, 0.8333, 0.3805], ["C", 0.5, 0.3333, 0.3805], ["C", 0.6667, 0.6667, 0.3805], ["C", 0.8333, 0.0, 0.3805], ["C", 0.6667, 0.1667, 0.3805], ["C", 0.8333, 0.5, 0.3805], ["C", 0.0, 0.8333, 0.3805], ["C", 0.0, 0.3333, 0.3805], ["H", 0.1667, 0.6667, 0.3562], ["H", 0.3333, 0.0, 0.3562], ["H", 0.1667, 0.1667, 0.3562], ["H", 0.3333, 0.5, 0.3562], ["H", 0.5, 0.8333, 0.3562], ["H", 0.5, 0.3333, 0.3562], ["H", 0.6667, 0.6667, 0.3562], ["H", 0.8333, 0.0, 0.3562], ["H", 0.6667, 0.1667, 0.3562], ["H", 0.8333, 0.5, 0.3562], ["H", 0.0, 0.8333, 0.3562], ["H", 0.0, 0.3333, 0.3562], ["Si", 0.0006, 0.4964, 0.9997], ["Si", 0.1636, 0.8266, 0.9982], ["Si", 0.0056, 0.9989, 0.9993], ["Si", 0.1692, 0.3316, 0.9981], ["Si", 0.3372, 0.6705, 0.9994], ["Si", 0.334, 0.1655, 0.0001], ["Si", 0.5047, 0.5004, 0.9985], ["Si", 0.6671, 0.8358, 0.9996], ["Si", 0.4987, 0.9995, 0.0023], ["Si", 0.6658, 0.3308, 0.9987], ["Si", 0.8334, 0.6654, 0.9994], ["Si", 0.8388, 0.1681, 0.9996], ["C", 0.1673, 0.6644, 0.014], ["C", 0.3289, 0.9962, 0.0145], ["C", 0.1686, 0.1668, 0.0144], ["C", 0.3365, 0.5014, 0.0126], ["C", 0.5008, 0.8337, 0.0154], ["C", 0.5012, 0.3324, 0.0142], ["C", 0.6686, 0.6684, 0.0139], ["C", 0.8372, 0.0001, 0.0136], ["C", 0.6691, 0.1671, 0.0142], ["C", 0.8329, 0.4977, 0.0135], ["C", 0.0003, 0.8301, 0.0139], ["C", 0.0039, 0.3335, 0.0145], ["Si", 0.1668, 0.6664, 0.0569], ["Si", 0.3316, 0.9989, 0.0572], ["Si", 0.1669, 0.1669, 0.057], ["Si", 0.3338, 0.5002, 0.0563], ["Si", 0.4999, 0.8329, 0.0576], ["Si", 0.5003, 0.3333, 0.057], ["Si", 0.667, 0.667, 0.0568], ["Si", 0.8342, 0.0, 0.0567], ["Si", 0.6675, 0.1673, 0.0571], ["Si", 0.833, 0.4994, 0.0568], ["Si", 0.0001, 0.8327, 0.0569], ["Si", 0.001, 0.3335, 0.0571], ["C", 0.1667, 0.5, 0.0716], ["C", 0.3333, 0.8333, 0.0716], ["C", 0.1667, 1.0, 0.0716], ["C", 0.3333, 0.3333, 0.0716], ["C", 0.5, 0.6667, 0.0716], ["C", 0.5, 0.1667, 0.0716], ["C", 0.6667, 0.5, 0.0716], ["C", 0.8333, 0.8333, 0.0716], ["C", 0.6667, 1.0, 0.0716], ["C", 0.8333, 0.3333, 0.0716], ["C", 0.0, 0.6667, 0.0716], ["C", 0.0, 0.1667, 0.0716], ["Si", 0.1667, 0.5, 0.1147], ["Si", 0.3333, 0.8333, 0.1147], ["Si", 0.1667, 1.0, 0.1147], ["Si", 0.3333, 0.3333, 0.1147], ["Si", 0.5, 0.6667, 0.1147], ["Si", 0.5, 0.1667, 0.1147], ["Si", 0.6667, 0.5, 0.1147], ["Si", 0.8333, 0.8333, 0.1147], ["Si", 0.6667, 1.0, 0.1147], ["Si", 0.8333, 0.3333, 0.1147], ["Si", 0.0, 0.6667, 0.1147], ["Si", 0.0, 0.1667, 0.1147], ["C", 0.1667, 0.6667, 0.1291], ["C", 0.3333, 0.0, 0.1291], ["C", 0.1667, 0.1667, 0.1291], ["C", 0.3333, 0.5, 0.1291], ["C", 0.5, 0.8333, 0.1291], ["C", 0.5, 0.3333, 0.1291], ["C", 0.6667, 0.6667, 0.1291], ["C", 0.8333, 0.0, 0.1291], ["C", 0.6667, 0.1667, 0.1291], ["C", 0.8333, 0.5, 0.1291], ["C", 0.0, 0.8333, 0.1291], ["C", 0.0, 0.3333, 0.1291], ["Si", 0.1667, 0.6667, 0.1721], ["Si", 0.3333, 0.0, 0.1721], ["Si", 0.1667, 0.1667, 0.1721], ["Si", 0.3333, 0.5, 0.1721], ["Si", 0.5, 0.8333, 0.1721], ["Si", 0.5, 0.3333, 0.1721], ["Si", 0.6667, 0.6667, 0.1721], ["Si", 0.8333, 0.0, 0.1721], ["Si", 0.6667, 0.1667, 0.1721], ["Si", 0.8333, 0.5, 0.1721], ["Si", 0.0, 0.8333, 0.1721], ["Si", 0.0, 0.3333, 0.1721], ["C", 1.0, 0.5, 0.1863], ["C", 0.1667, 0.8333, 0.1863], ["C", 0.0, 0.0, 0.1863], ["C", 0.1667, 0.3333, 0.1863], ["C", 0.3333, 0.6667, 0.1863], ["C", 0.3333, 0.1667, 0.1863], ["C", 0.5, 0.5, 0.1863], ["C", 0.6667, 0.8333, 0.1863], ["C", 0.5, 1.0, 0.1863], ["C", 0.6667, 0.3333, 0.1863], ["C", 0.8333, 0.6667, 0.1863], ["C", 0.8333, 0.1667, 0.1863], ["Si", 1.0, 0.5, 0.2295], ["Si", 0.1667, 0.8333, 0.2295], ["Si", 0.0, 0.0, 0.2295], ["Si", 0.1667, 0.3333, 0.2295], ["Si", 0.3333, 0.6667, 0.2295], ["Si", 0.3333, 0.1667, 0.2295], ["Si", 0.5, 0.5, 0.2295], ["Si", 0.6667, 0.8333, 0.2295], ["Si", 0.5, 1.0, 0.2295], ["Si", 0.6667, 0.3333, 0.2295], ["Si", 0.8333, 0.6667, 0.2295], ["Si", 0.8333, 0.1667, 0.2295], ["C", 0.1667, 0.6667, 0.2438], ["C", 0.3333, 0.0, 0.2438], ["C", 0.1667, 0.1667, 0.2438], ["C", 0.3333, 0.5, 0.2438], ["C", 0.5, 0.8333, 0.2438], ["C", 0.5, 0.3333, 0.2438], ["C", 0.6667, 0.6667, 0.2438], ["C", 0.8333, 0.0, 0.2438], ["C", 0.6667, 0.1667, 0.2438], ["C", 0.8333, 0.5, 0.2438], ["C", 0.0, 0.8333, 0.2438], ["C", 0.0, 0.3333, 0.2438], ["H", 0.1667, 0.6667, 0.2682], ["H", 0.3333, 0.0, 0.2682], ["H", 0.1667, 0.1667, 0.2682], ["H", 0.3333, 0.5, 0.2682], ["H", 0.5, 0.8333, 0.2682], ["H", 0.5, 0.3333, 0.2682], ["H", 0.6667, 0.6667, 0.2682], ["H", 0.8333, 0.0, 0.2682], ["H", 0.6667, 0.1667, 0.2682], ["H", 0.8333, 0.5, 0.2682], ["H", 0.0, 0.8333, 0.2682], ["H", 0.0, 0.3333, 0.2682], ["O", 0.0028, 0.4922, 0.9624], ["O", 0.698, 0.1926, 0.7117], ["O", 0.5274, 0.5028, 0.9622], ["O", 0.8893, 0.0783, 0.7127], ["O", 0.3651, 0.4022, 0.7837], ["O", 0.8966, 0.8872, 0.7717], ["O", 0.3424, 0.6925, 0.9619], ["Hf", 0.2983, 0.8305, 0.873], ["Hf", 0.8187, 0.8182, 0.8146], ["O", 0.4853, 0.4919, 0.6623], ["In", 0.1663, 0.1772, 0.9308], ["In", 0.3268, 0.0044, 0.6919], ["Hf", 0.5482, 0.4135, 0.8075], ["O", 0.0258, 0.9955, 0.9626], ["O", 0.5251, 0.0308, 0.7874], ["O", 0.3755, 0.7196, 0.8457], ["O", 0.1408, 0.5371, 0.7916], ["O", 0.4446, 0.0241, 0.7309], ["O", 0.0398, 0.4285, 0.7145], ["O", 0.816, 0.6518, 0.6617], ["O", 0.9978, 0.9886, 0.9061], ["Hf", 0.5034, 0.6678, 0.8759], ["O", 0.2487, 0.8569, 0.7804], ["In", 0.3298, 0.5502, 0.808], ["O", 0.4668, 0.9982, 0.8456], ["O", 0.6677, 0.8135, 0.8462], ["O", 0.8013, 0.4925, 0.7134], ["In", 0.9942, 0.8175, 0.9306], ["Hf", 0.3457, 0.0358, 0.8112], ["O", 0.8072, 0.2196, 0.7658], ["Hf", 0.6864, 0.0042, 0.6932], ["O", 0.65, 0.8533, 0.9005], ["O", 0.6659, 0.6283, 0.7932], ["O", 0.8538, 0.1828, 0.9631], ["O", 0.9964, 0.5113, 0.8501], ["O", 0.9986, 0.5181, 0.6605], ["O", 0.3055, 0.1313, 0.9036], ["Hf", 0.669, 0.5088, 0.9306], ["O", 0.6696, 0.8581, 0.6626], ["Hf", 0.6098, 0.2054, 0.754], ["Hf", 0.841, 0.5487, 0.8688], ["O", 0.3279, 0.1643, 0.6635], ["O", 0.0008, 0.9904, 0.661], ["O", 0.8954, 0.704, 0.8361], ["O", 0.4851, 0.2879, 0.7245], ["O", 0.5219, 0.5246, 0.9003], ["O", 0.0676, 0.4344, 0.9096], ["O", 0.0564, 0.2047, 0.7686], ["In", 0.9973, 0.709, 0.6894], ["O", 0.6144, 0.5901, 0.7242], ["O", 0.8119, 0.6777, 0.9007], ["Hf", 0.5539, 0.9022, 0.8189], ["O", 0.6598, 0.3274, 0.961], ["O", 0.488, 0.9996, 0.9656], ["O", 0.4515, 0.2163, 0.7816], ["Hf", 0.4088, 0.3184, 0.8771], ["O", 0.6508, 0.1096, 0.9201], ["Hf", 0.8331, 0.0369, 0.7582], ["In", 0.0219, 0.3803, 0.7611], ["O", 0.8286, 0.1824, 0.6615], ["O", 0.3607, 0.6965, 0.9037], ["O", 0.2532, 0.3421, 0.7178], ["O", 0.9665, 0.6782, 0.7747], ["In", 0.077, 0.3616, 0.8652], ["O", 0.6293, 0.9225, 0.736], ["O", 0.3582, 0.215, 0.8353], ["Hf", 0.4694, 0.1384, 0.931], ["O", 0.8311, 0.6609, 0.9618], ["O", 0.1481, 0.8002, 0.9608], ["O", 0.451, 0.7522, 0.7875], ["O", 0.6936, 0.4162, 0.7733], ["O", 0.8866, 0.1794, 0.8861], ["Hf", 0.8506, 0.3591, 0.6897], ["O", 0.3893, 0.9407, 0.9107], ["O", 0.2256, 0.3148, 0.8889], ["O", 0.3186, 0.6491, 0.6617], ["Hf", 0.7708, 0.6184, 0.7527], ["O", 0.1879, 0.8062, 0.7213], ["In", 0.0658, 0.6662, 0.8136], ["O", 0.4467, 0.5051, 0.8419], ["Hf", 0.3035, 0.2415, 0.7519], ["O", 0.9569, 0.9985, 0.8405], ["O", 0.824, 0.4485, 0.9101], ["O", 0.6507, 0.4224, 0.8473], ["Hf", 0.3882, 0.8317, 0.7505], ["O", 0.7494, 0.9761, 0.8009], ["Hf", 0.5304, 0.8816, 0.9331], ["In", 0.1217, 0.19, 0.8175], ["O", 0.1919, 0.8612, 0.8385], ["O", 0.9228, 0.7793, 0.7242], ["Hf", 0.247, 0.5095, 0.6967], ["O", 0.6517, 0.8452, 0.9632], ["O", 0.6775, 0.3476, 0.6617], ["O", 0.5595, 0.3192, 0.9063], ["O", 0.3384, 0.1631, 0.9629], ["Hf", 0.8515, 0.2857, 0.9255], ["Hf", 0.0919, 0.8796, 0.7543], ["Hf", 0.1633, 0.6209, 0.9322], ["O", 0.1722, 0.3267, 0.9615], ["Hf", 0.8496, 0.9805, 0.88], ["O", 0.1101, 0.7278, 0.9009], ["Hf", 0.5951, 0.4503, 0.6943], ["In", 0.0964, 0.151, 0.6919], ["O", 0.1835, 0.0604, 0.7238], ["O", 0.1711, 0.8418, 0.6608], ["O", 0.3374, 0.6524, 0.7282], ["O", 0.1834, 0.063, 0.7865], ["O", 0.5051, 0.0011, 0.6644], ["O", 0.155, 0.3342, 0.6618]]}, "structure_after_r2scan": {"lattice_angstrom": [[9.228, 5.328, 0.0], [-9.228, 5.328, 0.0], [0.0, 0.0, 43.891]], "sites_fractional": [["Si", 0.0018, 0.5064, 0.6225], ["Si", 0.1687, 0.8364, 0.6233], ["Si", 0.9986, 0.9975, 0.6246], ["Si", 0.1656, 0.334, 0.6244], ["Si", 0.3318, 0.6653, 0.6249], ["Si", 0.3316, 0.1664, 0.626], ["Si", 0.4962, 0.4999, 0.6251], ["Si", 0.6669, 0.8358, 0.6253], ["Si", 0.5026, 0.9995, 0.6261], ["Si", 0.6689, 0.3348, 0.6244], ["Si", 0.8281, 0.6637, 0.6248], ["Si", 0.8352, 0.1693, 0.6233], ["C", 0.1689, 0.6699, 0.6095], ["C", 0.3369, 0.0029, 0.611], ["C", 0.1662, 0.167, 0.6107], ["C", 0.3318, 0.4994, 0.6101], ["C", 0.4991, 0.8329, 0.611], ["C", 0.4998, 0.3336, 0.6115], ["C", 0.664, 0.6673, 0.611], ["C", 0.8337, 0.0014, 0.6101], ["C", 0.6665, 0.1668, 0.6106], ["C", 0.8325, 0.5007, 0.6093], ["C", 0.9977, 0.8305, 0.6104], ["C", 0.0009, 0.3368, 0.6101], ["Si", 0.1673, 0.6673, 0.5668], ["Si", 0.3345, 0.0008, 0.5675], ["Si", 0.1668, 0.1668, 0.5675], ["Si", 0.3332, 0.4998, 0.5672], ["Si", 0.4996, 0.8332, 0.5676], ["Si", 0.4997, 0.3331, 0.5677], ["Si", 0.666, 0.6668, 0.5675], ["Si", 0.8332, 0.0001, 0.5672], ["Si", 0.6661, 0.1663, 0.5672], ["Si", 0.833, 0.5002, 0.5667], ["Si", 0.9991, 0.8322, 0.5672], ["Si", 0.0002, 0.3338, 0.5669], ["C", 0.1667, 0.5, 0.5528], ["C", 0.3333, 0.8333, 0.5528], ["C", 0.1667, 1.0, 0.5528], ["C", 0.3333, 0.3333, 0.5528], ["C", 0.5, 0.6667, 0.5528], ["C", 0.5, 0.1667, 0.5528], ["C", 0.6667, 0.5, 0.5528], ["C", 0.8333, 0.8333, 0.5528], ["C", 0.6667, 1.0, 0.5528], ["C", 0.8333, 0.3333, 0.5528], ["C", 0.0, 0.6667, 0.5528], ["C", 0.0, 0.1667, 0.5528], ["Si", 0.1667, 0.5, 0.5096], ["Si", 0.3333, 0.8333, 0.5096], ["Si", 0.1667, 1.0, 0.5096], ["Si", 0.3333, 0.3333, 0.5096], ["Si", 0.5, 0.6667, 0.5096], ["Si", 0.5, 0.1667, 0.5096], ["Si", 0.6667, 0.5, 0.5096], ["Si", 0.8333, 0.8333, 0.5096], ["Si", 0.6667, 1.0, 0.5096], ["Si", 0.8333, 0.3333, 0.5096], ["Si", 0.0, 0.6667, 0.5096], ["Si", 0.0, 0.1667, 0.5096], ["C", 0.1667, 0.6667, 0.4953], ["C", 0.3333, 0.0, 0.4953], ["C", 0.1667, 0.1667, 0.4953], ["C", 0.3333, 0.5, 0.4953], ["C", 0.5, 0.8333, 0.4953], ["C", 0.5, 0.3333, 0.4953], ["C", 0.6667, 0.6667, 0.4953], ["C", 0.8333, 0.0, 0.4953], ["C", 0.6667, 0.1667, 0.4953], ["C", 0.8333, 0.5, 0.4953], ["C", 0.0, 0.8333, 0.4953], ["C", 0.0, 0.3333, 0.4953], ["Si", 0.1667, 0.6667, 0.4523], ["Si", 0.3333, 0.0, 0.4523], ["Si", 0.1667, 0.1667, 0.4523], ["Si", 0.3333, 0.5, 0.4523], ["Si", 0.5, 0.8333, 0.4523], ["Si", 0.5, 0.3333, 0.4523], ["Si", 0.6667, 0.6667, 0.4523], ["Si", 0.8333, 0.0, 0.4523], ["Si", 0.6667, 0.1667, 0.4523], ["Si", 0.8333, 0.5, 0.4523], ["Si", 0.0, 0.8333, 0.4523], ["Si", 0.0, 0.3333, 0.4523], ["C", 1.0, 0.5, 0.4381], ["C", 0.1667, 0.8333, 0.4381], ["C", 0.0, 0.0, 0.4381], ["C", 0.1667, 0.3333, 0.4381], ["C", 0.3333, 0.6667, 0.4381], ["C", 0.3333, 0.1667, 0.4381], ["C", 0.5, 0.5, 0.4381], ["C", 0.6667, 0.8333, 0.4381], ["C", 0.5, 1.0, 0.4381], ["C", 0.6667, 0.3333, 0.4381], ["C", 0.8333, 0.6667, 0.4381], ["C", 0.8333, 0.1667, 0.4381], ["Si", 1.0, 0.5, 0.3949], ["Si", 0.1667, 0.8333, 0.3949], ["Si", 0.0, 0.0, 0.3949], ["Si", 0.1667, 0.3333, 0.3949], ["Si", 0.3333, 0.6667, 0.3949], ["Si", 0.3333, 0.1667, 0.3949], ["Si", 0.5, 0.5, 0.3949], ["Si", 0.6667, 0.8333, 0.3949], ["Si", 0.5, 1.0, 0.3949], ["Si", 0.6667, 0.3333, 0.3949], ["Si", 0.8333, 0.6667, 0.3949], ["Si", 0.8333, 0.1667, 0.3949], ["C", 0.1667, 0.6667, 0.3805], ["C", 0.3333, 0.0, 0.3805], ["C", 0.1667, 0.1667, 0.3805], ["C", 0.3333, 0.5, 0.3805], ["C", 0.5, 0.8333, 0.3805], ["C", 0.5, 0.3333, 0.3805], ["C", 0.6667, 0.6667, 0.3805], ["C", 0.8333, 0.0, 0.3805], ["C", 0.6667, 0.1667, 0.3805], ["C", 0.8333, 0.5, 0.3805], ["C", 0.0, 0.8333, 0.3805], ["C", 0.0, 0.3333, 0.3805], ["H", 0.1667, 0.6667, 0.3562], ["H", 0.3333, 0.0, 0.3562], ["H", 0.1667, 0.1667, 0.3562], ["H", 0.3333, 0.5, 0.3562], ["H", 0.5, 0.8333, 0.3562], ["H", 0.5, 0.3333, 0.3562], ["H", 0.6667, 0.6667, 0.3562], ["H", 0.8333, 0.0, 0.3562], ["H", 0.6667, 0.1667, 0.3562], ["H", 0.8333, 0.5, 0.3562], ["H", 0.0, 0.8333, 0.3562], ["H", 0.0, 0.3333, 0.3562], ["Si", 0.9986, 0.4964, 0.0007], ["Si", 0.1623, 0.8266, 0.9991], ["Si", 0.0017, 0.9966, 0.0005], ["Si", 0.1677, 0.332, 0.9992], ["Si", 0.336, 0.6701, 0.0002], ["Si", 0.3327, 0.1645, 0.0011], ["Si", 0.5027, 0.4993, 0.999], ["Si", 0.6651, 0.8359, 0.9996], ["Si", 0.4976, 0.0001, 0.0022], ["Si", 0.6653, 0.331, 0.9992], ["Si", 0.8314, 0.6649, 0.9998], ["Si", 0.8376, 0.1674, 0.0005], ["C", 0.1661, 0.6641, 0.0142], ["C", 0.3283, 0.9958, 0.0145], ["C", 0.1667, 0.1656, 0.0144], ["C", 0.3355, 0.501, 0.0128], ["C", 0.4999, 0.8345, 0.0152], ["C", 0.5002, 0.3318, 0.0142], ["C", 0.6667, 0.6682, 0.0136], ["C", 0.835, 0.9991, 0.0138], ["C", 0.6681, 0.1669, 0.0141], ["C", 0.8315, 0.498, 0.0136], ["C", 0.9986, 0.829, 0.0142], ["C", 0.0024, 0.3334, 0.0148], ["Si", 0.1666, 0.6663, 0.0573], ["Si", 0.3315, 0.9986, 0.0575], ["Si", 0.1665, 0.1666, 0.0573], ["Si", 0.3337, 0.5002, 0.0567], ["Si", 0.4999, 0.8332, 0.0577], ["Si", 0.5002, 0.3332, 0.0572], ["Si", 0.6667, 0.6672, 0.0569], ["Si", 0.8336, 0.9997, 0.0571], ["Si", 0.6672, 0.1672, 0.0573], ["Si", 0.8326, 0.4993, 0.0571], ["Si", 0.9997, 0.8323, 0.0572], ["Si", 0.0008, 0.3334, 0.0574], ["C", 0.1667, 0.5, 0.0716], ["C", 0.3333, 0.8333, 0.0716], ["C", 0.1667, 1.0, 0.0716], ["C", 0.3333, 0.3333, 0.0716], ["C", 0.5, 0.6667, 0.0716], ["C", 0.5, 0.1667, 0.0716], ["C", 0.6667, 0.5, 0.0716], ["C", 0.8333, 0.8333, 0.0716], ["C", 0.6667, 1.0, 0.0716], ["C", 0.8333, 0.3333, 0.0716], ["C", 0.0, 0.6667, 0.0716], ["C", 0.0, 0.1667, 0.0716], ["Si", 0.1667, 0.5, 0.1147], ["Si", 0.3333, 0.8333, 0.1147], ["Si", 0.1667, 1.0, 0.1147], ["Si", 0.3333, 0.3333, 0.1147], ["Si", 0.5, 0.6667, 0.1147], ["Si", 0.5, 0.1667, 0.1147], ["Si", 0.6667, 0.5, 0.1147], ["Si", 0.8333, 0.8333, 0.1147], ["Si", 0.6667, 1.0, 0.1147], ["Si", 0.8333, 0.3333, 0.1147], ["Si", 0.0, 0.6667, 0.1147], ["Si", 0.0, 0.1667, 0.1147], ["C", 0.1667, 0.6667, 0.1291], ["C", 0.3333, 0.0, 0.1291], ["C", 0.1667, 0.1667, 0.1291], ["C", 0.3333, 0.5, 0.1291], ["C", 0.5, 0.8333, 0.1291], ["C", 0.5, 0.3333, 0.1291], ["C", 0.6667, 0.6667, 0.1291], ["C", 0.8333, 0.0, 0.1291], ["C", 0.6667, 0.1667, 0.1291], ["C", 0.8333, 0.5, 0.1291], ["C", 0.0, 0.8333, 0.1291], ["C", 0.0, 0.3333, 0.1291], ["Si", 0.1667, 0.6667, 0.1721], ["Si", 0.3333, 0.0, 0.1721], ["Si", 0.1667, 0.1667, 0.1721], ["Si", 0.3333, 0.5, 0.1721], ["Si", 0.5, 0.8333, 0.1721], ["Si", 0.5, 0.3333, 0.1721], ["Si", 0.6667, 0.6667, 0.1721], ["Si", 0.8333, 0.0, 0.1721], ["Si", 0.6667, 0.1667, 0.1721], ["Si", 0.8333, 0.5, 0.1721], ["Si", 0.0, 0.8333, 0.1721], ["Si", 0.0, 0.3333, 0.1721], ["C", 1.0, 0.5, 0.1863], ["C", 0.1667, 0.8333, 0.1863], ["C", 0.0, 0.0, 0.1863], ["C", 0.1667, 0.3333, 0.1863], ["C", 0.3333, 0.6667, 0.1863], ["C", 0.3333, 0.1667, 0.1863], ["C", 0.5, 0.5, 0.1863], ["C", 0.6667, 0.8333, 0.1863], ["C", 0.5, 1.0, 0.1863], ["C", 0.6667, 0.3333, 0.1863], ["C", 0.8333, 0.6667, 0.1863], ["C", 0.8333, 0.1667, 0.1863], ["Si", 1.0, 0.5, 0.2295], ["Si", 0.1667, 0.8333, 0.2295], ["Si", 0.0, 0.0, 0.2295], ["Si", 0.1667, 0.3333, 0.2295], ["Si", 0.3333, 0.6667, 0.2295], ["Si", 0.3333, 0.1667, 0.2295], ["Si", 0.5, 0.5, 0.2295], ["Si", 0.6667, 0.8333, 0.2295], ["Si", 0.5, 1.0, 0.2295], ["Si", 0.6667, 0.3333, 0.2295], ["Si", 0.8333, 0.6667, 0.2295], ["Si", 0.8333, 0.1667, 0.2295], ["C", 0.1667, 0.6667, 0.2438], ["C", 0.3333, 0.0, 0.2438], ["C", 0.1667, 0.1667, 0.2438], ["C", 0.3333, 0.5, 0.2438], ["C", 0.5, 0.8333, 0.2438], ["C", 0.5, 0.3333, 0.2438], ["C", 0.6667, 0.6667, 0.2438], ["C", 0.8333, 0.0, 0.2438], ["C", 0.6667, 0.1667, 0.2438], ["C", 0.8333, 0.5, 0.2438], ["C", 0.0, 0.8333, 0.2438], ["C", 0.0, 0.3333, 0.2438], ["H", 0.1667, 0.6667, 0.2682], ["H", 0.3333, 0.0, 0.2682], ["H", 0.1667, 0.1667, 0.2682], ["H", 0.3333, 0.5, 0.2682], ["H", 0.5, 0.8333, 0.2682], ["H", 0.5, 0.3333, 0.2682], ["H", 0.6667, 0.6667, 0.2682], ["H", 0.8333, 0.0, 0.2682], ["H", 0.6667, 0.1667, 0.2682], ["H", 0.8333, 0.5, 0.2682], ["H", 0.0, 0.8333, 0.2682], ["H", 0.0, 0.3333, 0.2682], ["O", 0.9979, 0.4934, 0.963], ["O", 0.7085, 0.1905, 0.7111], ["O", 0.5235, 0.4986, 0.9623], ["O", 0.9093, 0.0833, 0.7132], ["O", 0.3662, 0.3864, 0.7862], ["O", 0.9156, 0.8873, 0.7711], ["O", 0.341, 0.6936, 0.9625], ["Hf", 0.3087, 0.8369, 0.8735], ["Hf", 0.8357, 0.8252, 0.8139], ["O", 0.4895, 0.4948, 0.6629], ["In", 0.1598, 0.1684, 0.9362], ["In", 0.3444, 0.0051, 0.6906], ["Hf", 0.5694, 0.4212, 0.8067], ["O", 0.0162, 0.9879, 0.9634], ["O", 0.549, 0.0361, 0.7871], ["O", 0.3899, 0.7218, 0.8459], ["O", 0.1478, 0.5156, 0.7978], ["O", 0.4523, 0.0349, 0.7328], ["O", 0.0546, 0.4309, 0.7148], ["O", 0.8129, 0.6449, 0.6623], ["O", 0.0011, 0.9934, 0.9061], ["Hf", 0.5198, 0.6826, 0.8767], ["O", 0.2722, 0.849, 0.7809], ["In", 0.3567, 0.5588, 0.8071], ["O", 0.4821, 0.9994, 0.845], ["O", 0.6893, 0.8239, 0.8465], ["O", 0.8212, 0.4963, 0.7135], ["In", 0.988, 0.816, 0.9312], ["Hf", 0.371, 0.0349, 0.8094], ["O", 0.8276, 0.2256, 0.7648], ["Hf", 0.7073, 0.0065, 0.6919], ["O", 0.6631, 0.8714, 0.8999], ["O", 0.6844, 0.6351, 0.7928], ["O", 0.8526, 0.1807, 0.9637], ["O", 0.0005, 0.5168, 0.8506], ["O", 0.0022, 0.5178, 0.6603], ["O", 0.3034, 0.1659, 0.9049], ["Hf", 0.6644, 0.5103, 0.9313], ["O", 0.6725, 0.8538, 0.6623], ["Hf", 0.6324, 0.2133, 0.7531], ["Hf", 0.845, 0.5576, 0.8695], ["O", 0.3224, 0.1593, 0.6637], ["O", 0.9955, 0.9872, 0.6611], ["O", 0.9118, 0.7129, 0.8363], ["O", 0.5146, 0.306, 0.7236], ["O", 0.5062, 0.5231, 0.9012], ["O", 0.0777, 0.4382, 0.9141], ["O", 0.0625, 0.2031, 0.7757], ["In", 0.0076, 0.7025, 0.6877], ["O", 0.641, 0.6053, 0.7238], ["O", 0.8024, 0.6806, 0.9], ["Hf", 0.5719, 0.9053, 0.8184], ["O", 0.662, 0.3295, 0.9606], ["O", 0.4873, 0.0045, 0.9651], ["O", 0.477, 0.2234, 0.782], ["Hf", 0.4142, 0.3317, 0.8753], ["O", 0.6551, 0.1208, 0.9206], ["Hf", 0.8528, 0.0413, 0.7581], ["In", 0.0452, 0.3838, 0.7612], ["O", 0.8374, 0.1812, 0.6613], ["O", 0.3753, 0.7157, 0.9041], ["O", 0.2635, 0.3415, 0.7195], ["O", 0.9901, 0.6779, 0.7737], ["In", 0.0694, 0.3859, 0.8695], ["O", 0.6433, 0.9297, 0.7356], ["O", 0.3654, 0.2089, 0.8348], ["Hf", 0.4728, 0.1505, 0.9314], ["O", 0.8277, 0.6593, 0.9616], ["O", 0.1454, 0.8001, 0.9611], ["O", 0.4725, 0.7562, 0.7867], ["O", 0.7148, 0.4252, 0.7732], ["O", 0.8909, 0.1909, 0.8866], ["Hf", 0.8623, 0.3568, 0.6894], ["O", 0.3921, 0.9615, 0.909], ["O", 0.2163, 0.3208, 0.8696], ["O", 0.3199, 0.6496, 0.6619], ["Hf", 0.7934, 0.6261, 0.7523], ["O", 0.2151, 0.8074, 0.7207], ["In", 0.0851, 0.6706, 0.8134], ["O", 0.4752, 0.5202, 0.8409], ["Hf", 0.3348, 0.2447, 0.7488], ["O", 0.9778, 0.0195, 0.8392], ["O", 0.8325, 0.4599, 0.9102], ["O", 0.6599, 0.4246, 0.8472], ["Hf", 0.4143, 0.8373, 0.7488], ["O", 0.7647, 0.9757, 0.8], ["Hf", 0.5405, 0.8966, 0.9332], ["In", 0.1618, 0.1753, 0.8159], ["O", 0.2073, 0.8663, 0.8377], ["O", 0.9486, 0.7825, 0.7233], ["Hf", 0.2617, 0.5102, 0.6962], ["O", 0.6505, 0.8481, 0.9628], ["O", 0.6847, 0.3457, 0.6622], ["O", 0.5644, 0.3263, 0.9048], ["O", 0.3354, 0.1602, 0.9635], ["Hf", 0.8536, 0.2967, 0.9288], ["Hf", 0.1201, 0.8775, 0.7524], ["Hf", 0.1661, 0.6313, 0.9349], ["O", 0.1713, 0.3297, 0.9621], ["Hf", 0.8621, 0.9961, 0.879], ["O", 0.116, 0.7325, 0.9005], ["Hf", 0.6245, 0.4744, 0.6916], ["In", 0.1175, 0.1502, 0.6899], ["O", 0.2035, 0.0636, 0.723], ["O", 0.1774, 0.844, 0.6608], ["O", 0.3513, 0.6477, 0.7294], ["O", 0.2092, 0.056, 0.7836], ["O", 0.5144, 0.0016, 0.6643], ["O", 0.1627, 0.336, 0.6622]]}, "definitions": "The barrier for holes is the channel's valence edge less the insulator's, and that for electrons is the insulator's conduction edge less the channel's. By our own rule, the glass's valence edge passes over one filled level for every 20 anions, which in oxides usually puts it 0.2 to 0.7 eV under the highest, and with nitrogen can put it further. Its conduction edge passes over up to as many empty levels that are spread over fewer than ten atoms.", "run_times": ["r²SCAN and HSE06 on the channel's crystal (8 atoms): 8 s on 16 vCPUs (Intel Xeon).", "melt, quench and vibrations of the glass with PET-MAD, 6 runs (114 atoms): 968 to 2,428 s each on 4 vCPUs (AMD EPYC, Intel Xeon).", "r²SCAN relaxation of the glass in the DFT code, 6 runs (114 atoms): 215 to 693 s each on 16 vCPUs (AMD EPYC, Intel Xeon).", "levels of the glass in the DFT code, once with HSE06 and twice with dielectric-dependent PBE0, 6 runs (114 atoms): 600 to 2,078 s each on 16 vCPUs (AMD EPYC, Intel Xeon).", "melt and quench of the insulator on the channel with PET-MAD, 10 runs (277 atoms): 1,181 to 1,720 s each on 16 vCPUs (AMD EPYC).", "r²SCAN relaxation of the stack in the DFT code, 10 runs (373 atoms): 213 to 654 s each on 16 vCPUs (AMD EPYC, Intel Xeon)."]}